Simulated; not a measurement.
{"step": "Ru(Me-amd)2* → Ru(Me-amd)* + Me-amd*", "abbreviations": {"Me-amd": "N,N'-dimethylacetamidinate, C4H9N2"}, "face": "CsCl-type RuSi(110)", "about": "Part of a network of reactions for the thermal atomic layer deposition of RuSi on itself. The slab was cut from the crystal at rev-vdW-DF2's lattice (a = 2.931 Å), and is 6.3 Å thick, with its lowest 50% of atoms held and Ru and Si outermost. In rev-vdW-DF2 it had the lowest surface energy of 8 endings of 5 low-index faces that aren't polar, each in its smallest cell, at chemical potentials midway between those of the film's equilibria with its two neighbouring solids. In rev-vdW-DF2's tests of this slab with Cl, CO and an adatom, a finer k-mesh than the energies' moved an energy of adsorption by up to 0.03 eV (1.5%), a wider cell (where the site was the same) by 0.02 eV (1.1%), and more held layers by 0.04 eV (2.2%), where the percentages are of those energies' mean size. The film is taken to be this form of the crystal, though it may grow in another, or be amorphous.", "method": "Plane-wave PAW DFT in our DFT code. rev-vdW-DF2 made the structures and vibrations, from starts that learned potentials proposed, and r²SCAN+rVV10, optB88-vdW and RPBE are single points on those structures. optB88-vdW is close kin to rev-vdW-DF2, so their agreement shows little, and RPBE has no dispersion, so it binds large fragments too weakly. A star marks what is adsorbed. Each fragment is alone in its cell on a clean face, where a film that grows is crowded and rough. Energies are electronic, with no zero-point energy unless they say so. The slab is Ru56Si56, with its lowest 56 atoms held, in a cell of 1.70 nm² by 25 Å, with a dipole correction. Its k-mesh is 2×2 shifted for structures and 3×3 for energies, which are extrapolated from a Gaussian smearing of 0.2 eV. Each energy had a search for lower electronic states. rev-vdW-DF2's also tested for a magnet, and the other methods have spin only where it found one. Wavenumbers are with the slab held still, so by the reduced mass the stretch of a bond to one of its atoms is too low, by up to about half where that atom is much the lighter. Reactants and products are each at their lowest found, and apart, from runs that aren't among those timed here. Atoms count as bonded within 1.22 times the sum of their covalent radii plus 0.1 Å, and hollows of different stacking aren't told apart.", "search": "The learned potential PET-MAD began 32 scans, and refined the lowest, which it also tried at 24 other places. Another learned potential climbed from 32 copies of the lowest tops. A second search began from a low pose of Ru(Me-amd)2* that DFT had relaxed. DFT tried 3 of the lowest paths, and a lower one may exist. Moves between sites and conformers are taken to be faster than the step. One calculator jumped between all these structures, which is the likely cause of any warning on its trajectory's energy.", "known_errors": ["Against 15 barriers of small molecules on Ru, Rh, Ir and NiAl, derived from measurements (three are those of functionals that match molecular beams, one of them RPBE), the mean absolute error was 0.41 eV (46% of the mean size) in rev-vdW-DF2, 0.50 (55%) in r²SCAN+rVV10, 0.35 (39%) in optB88-vdW and 0.16 (18%) in RPBE. On average rev-vdW-DF2 put the 7 from the gas 0.56 eV (77%) too low, the 5 splittings on the surface 0.29 eV (31%) too low and the 3 recombinations 0.28 eV (22%) too high. In rev-vdW-DF2, 29 differences between them of over 0.2 eV (0.87 on average) were 58% off, and 86% had the right sign. So rev-vdW-DF2 missed our pass mark (0.2 eV and 25%, with differences under 50% off and 85% right in sign). RPBE met it. Trends between faces are barely tested. No measured case had a halogen, a precursor or a large ligand, or was on Mo or a silicide.", "In all 26 whole reactions that were checked against tabulated enthalpies (of metal halides, carbonyls and RuO₄), all four methods put the way from the gaseous precursor to the film too far uphill, by a mean 1.6 to 1.9 eV a molecule (47% to 57% of the mean size). Their spread doesn't show this error, and how it's shared among the steps is unknown.", "A random 162 steps were searched again on PET-MAD alone, about three times as hard and from another seed. In rev-vdW-DF2 its top was over 0.1 eV lower (about 14% of a typical barrier) in 24, and that much higher in 11. Only 10 of the lower ones were converged saddles that lead to the products, and those were at most 0.5 eV lower.", "As a test of the program alone, VASP made r²SCAN+rVV10 single points on the same structures for 1099 steps of smaller fragments without spin. Its barriers differed from our DFT code's by a mean 0.004 eV (0.6% of their mean size), and by at most 0.03."], "outcome": "The top is a saddle that was converged on DFT's forces, with a negative curvature along its mode. DFT relaxations from its two sides gave the structures before and after it. Those could stop at 0.05 eV/Å, so either may be a shelf and no true minimum.", "top_above_the_reactants_eV": {"rev-vdW-DF2": 1.12, "r²SCAN+rVV10": 1.16, "optB88-vdW": 1.04, "RPBE": 0.64, "range": "0.52 eV, 53% of their mean size (0.12 eV without RPBE)"}, "reaction_energy_eV": {"rev-vdW-DF2": 0.72, "r²SCAN+rVV10": 0.73, "optB88-vdW": 0.71, "RPBE": -0.02, "range": "0.75 eV, 138% of their mean size (0.02 eV without RPBE)", "signs": "too near zero to tell"}, "rates": {"about": "By transition-state theory, at kT/h over the highest in free energy of the top and the two sides, with no tunnelling, diffusion or count of equivalent paths. Where two fragments meet, a constant is per site, and is to be multiplied by both coverages. The adsorbate's atoms vibrate harmonically on a rigid slab, with imaginary modes and those under 50 cm⁻¹ raised to that, which understates the entropy of what is loosely bound.", "°C": [200, 300, 400], "forward": {"rev-vdW-DF2_zero_point_change_to_the_top_eV": -0.05, "rev-vdW-DF2_prefactor_over_the_top_at_300_°C_per_s": "7.6e+13", "log10_rate_constant_per_s": {"rev-vdW-DF2": [2.4, 4.5, 5.9], "r²SCAN+rVV10": [2.0, 4.2, 5.7], "optB88-vdW": [3.3, 5.2, 6.5], "RPBE": [7.6, 8.8, 9.6], "range": [5.6, 4.6, 3.9], "range_without_RPBE": [1.3, 1.0, 0.8]}}, "backward": {"rev-vdW-DF2_zero_point_change_to_the_top_eV": 0.0, "rev-vdW-DF2_prefactor_over_the_top_at_300_°C_per_s": "9.8e+11", "log10_rate_constant_per_s": {"rev-vdW-DF2": [7.7, 8.5, 9.0], "r²SCAN+rVV10": [7.5, 8.3, 8.8], "optB88-vdW": [8.4, 9.1, 9.5], "RPBE": [5.1, 6.3, 7.1], "range": [3.3, 2.8, 2.4], "range_without_RPBE": [0.9, 0.8, 0.7]}}}, "in_rev-vdW-DF2": {"apart": {"Ru(Me-amd)2*": "Ru to 2 Ru and 2 Si; N to 1 Ru (×4)", "Ru(Me-amd)*": "Ru to 2 Ru and 2 Si", "Me-amd*": "N to 1 Ru (×2)"}, "along_the_path": {"before": {"eV_against_the_top_on_the_structures_mesh": -0.56, "parting_Ru1–N27_Å": 2.13, "bonded": "Ru to 2 Ru and 2 Si; N to 1 Ru (×2)"}, "top": {"eV_against_the_top_on_the_structures_mesh": 0.0, "parting_Ru1–N27_Å": 2.91, "bonded": "Ru to 2 Ru and 2 Si; N to 1 Ru; N to 1 Ru and 1 Si"}, "after": {"eV_against_the_top_on_the_structures_mesh": -0.49, "parting_Ru1–N27_Å": 3.97, "bonded": "Ru to 2 Ru and 2 Si; N to 1 Ru; N to 1 Si"}}, "at_the_top": {"bonds_to_the_slab_Å": {"Ru1–Si(s)": [2.28, 2.38], "Ru1–Ru(s)": [2.54, 2.96], "N21–Ru(s)": [2.12], "N27–Ru(s)": [2.26], "N27–Si(s)": [2.36]}, "own_bonds_Å": {"Ru1–N6": 2.1, "C2–N6": 1.45, "Ru1–C7": 2.5, "N6–C7": 1.34, "C7–C8": 1.5, "Ru1–N12": 2.11, "C7–N12": 1.34, "N12–C13": 1.45, "C17–N21": 1.46, "N21–C22": 1.32, "C22–C23": 1.51, "C22–N27": 1.37, "N27–C28": 1.47}, "bader_charge_e": -0.71, "bader_charges_e": {"Ru1": 0.04, "C2": 0.35, "N6": -1.09, "C7": 0.98, "C8": 0.01, "N12": -1.08, "C13": 0.34, "C17": 0.32, "N21": -1.1, "C22": 0.98, "C23": 0.02, "N27": -1.1, "C28": 0.31}, "work_function_eV": {"clean": 5.13, "with_it": 3.85}, "d_band_centre_of_the_bonded_atoms_when_clean_eV": -1.32, "largest_move_of_a_slab_atom_Å": 0.24, "wavenumbers_cm-1": "92i 29 56 71 78 82 99 109 121 131 142 150 153 170 182 193 196 206 211 238 243 248 254 295 306 347 386 392 457 510 520 543 547 558 603 782 797 927 954 998 1001 1023 1042 1060 1071 1072 1084 1097 1106 1123 1129 1129 1173 1314 1340 1350 1358 1375 1381 1398 1401 1404 1408 1418 1419 1423 1428 1431 1436 1439 1445 1462 1467 1485 1505 2822 2878 2896 2906 2930 2934 2936 2945 2948 2962 2986 2989 2995 3004 3010 3031 3050 3061", "structure_Å": "Ru1 0.00 0.00 1.63; C2 -2.70 -0.57 3.35; H3 -3.40 -0.03 2.67; H4 -2.73 -1.63 3.07; H5 -3.08 -0.48 4.38; N6 -1.35 -0.08 3.24; C7 -1.02 1.16 3.61; C8 -1.93 2.13 4.29; H9 -1.36 2.84 4.91; H10 -2.68 1.62 4.90; H11 -2.46 2.73 3.52; N12 0.21 1.46 3.15; C13 0.71 2.82 3.21; H14 0.02 3.56 2.77; H15 0.91 3.11 4.26; H16 1.65 2.88 2.66; C17 4.34 1.13 2.84; H18 4.76 0.69 3.76; H19 5.19 1.48 2.23; H20 3.73 2.01 3.10; N21 3.58 0.15 2.06; C22 2.87 -0.75 2.71; C23 2.71 -0.66 4.21; H24 3.51 -1.21 4.74; H25 1.74 -1.08 4.52; H26 2.73 0.38 4.54; N27 2.27 -1.78 2.04; C28 1.74 -2.87 2.86; H29 1.71 -3.79 2.25; H30 0.71 -2.67 3.20; H31 2.39 -3.09 3.72; Si(s) 1.19 1.24 -0.02; Si(s) -1.46 -0.62 -0.01; Ru(s) -1.27 1.98 -0.16; Ru(s) 1.31 -1.44 0.01; Ru(s) 3.61 0.25 -0.05; Si(s) 3.58 -2.34 0.16"}}, "notes": ["Whatever has over nine atoms other than H is in a wider cell than the rest. Each energy is taken against its own cell's clean slab."], "run_times": ["a search for a fragment's poses with the learned potential PET-MAD (143 atoms): 1,107 s on 16 vCPUs (AMD EPYC).", "a search for a step's saddles with the learned potential PET-MAD, 2 runs (143 atoms): 2,456 to 2,491 s each on 16 vCPUs (Intel Xeon).", "rev-vdW-DF2 search for a saddle and its ends in our DFT code, with the learned potential PET-MAD choosing the steps, 3 runs (143 atoms): 1,429 to 2,708 s each on 16 vCPUs (AMD EPYC, Intel Xeon).", "rev-vdW-DF2 relaxation of a slab in our DFT code (112 atoms): 51 s on 16 vCPUs (AMD EPYC).", "rev-vdW-DF2 single point on a slab in our DFT code, with a search for lower electronic states, 3 runs (112 to 143 atoms): 32 to 483 s each on 16 vCPUs (AMD EPYC).", "r²SCAN+rVV10 single point on a slab in our DFT code, with a search for lower electronic states, 2 runs (112 to 143 atoms): 232 to 528 s each on 16 vCPUs (AMD EPYC, Intel Xeon).", "optB88-vdW single point on a slab in our DFT code, with a search for lower electronic states, 2 runs (112 to 143 atoms): 64 to 111 s each on 16 vCPUs (AMD EPYC).", "RPBE single point on a slab in our DFT code, with a search for lower electronic states, 2 runs (112 to 143 atoms): 51 to 83 s each on 16 vCPUs (AMD EPYC).", "searches for saddles and their ends with a learned potential, and not DFT (143 atoms): 58 s on one shared H100.", "rev-vdW-DF2 force constants of an adsorbate by finite differences in our DFT code, 6 runs (143 atoms): 836 to 3,843 s each on 16 vCPUs (AMD EPYC, Intel Xeon)."]}